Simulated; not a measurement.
{"formula": "LiNiAsO4", "space_group": "Pnma", "property": "relaxed structure and formation energy", "method": {"name": "r²SCAN+U (U = 2.4 eV on Ni)", "program": "dft", "known_error": "On oxides and halides with a U in our tests, it missed measured formation enthalpies by 0.03 eV per atom and volumes by 1% on average. Its competing phases and elements may have used any of our builds. Put on one zero, their energies agreed within 0.13 meV per atom in nine of ten, but about one magnetic run in fifty ended in another state."}, "notes": ["A learned potential took the relaxation's first steps, and DFT finished it. No distortion of lower symmetry was looked for, except any that an order of spins or orbitals brings, so the crystal may be unstable against one.", "The hull is built from a list of measured and predicted phases of these elements, in the same method. Most of those were relaxed by a learned potential and then loosely by DFT, which in a few left the potential's cell as it was.", "The energies of the metals with a U, and of O₂, F₂ and Cl₂, each have a shift that is fitted to measured formation enthalpies.", "A label such as O1 counts that element's sites, in the structure's order.", "The formation energy is relative to bcc Li, Ni's fitted energy, black As (not its usual form) and O₂'s fitted energy.", "In our tests on oxides of divalent Mn or Ni, the gap in r²SCAN with a U was mostly too narrow, by up to 1.8 eV.", "r²SCAN+U can choose the wrong magnetic order, or give one to a crystal that really has none."], "values": {"formation_energy_eV_per_atom": -1.694, "energy_above_hull_meV_per_atom": 5, "band_gap_eV": 3.86, "gap_is_direct": false, "least_direct_gap_eV": 3.88, "density_g_per_cm3": 4.59, "volume_Å3_per_atom": 10.56, "magnetic_order": "antiferromagnetic", "kind_of_order_is_decided_in_this_method": true, "net_moment_μB_per_formula_unit": 0.0, "dimensions_of_bonding": 3, "is_polar": false, "nearest_neighbours_Å": {"As–O": 1.67, "Ni–O": 2.04, "Li–O": 2.08}, "neighbours": {"Li": "6 O (2 at 2.08, 2 at 2.14 and 2 at 2.20 Å) [LiO₆ octahedron, angles 76 to 104°]", "Ni": "6 O at 2.04 to 2.17 Å [NiO₆ octahedron, angles 74 to 106°]", "As": "4 O (1 at 1.67, 1 at 1.69 and 2 at 1.71 Å) [AsO₄ tetrahedron, angles 100 to 117°]", "O1": "1 As at 1.69 Å, 1 Ni at 2.04 Å and 2 Li at 2.14 Å", "O2": "1 As at 1.67 Å, 2 Li at 2.08 Å and 1 Ni at 2.09 Å", "O3": "1 As at 1.71 Å, 2 Ni at 2.05 and 2.17 Å and 1 Li at 2.20 Å"}, "shortest_distances_of_other_pairs_Å": {"Li–Li": 2.95, "Li–Ni": 3.16, "Ni–Ni": 3.85}, "lowest_mixture_of_other_formulas": [{"formula": "Ni3(AsO4)2", "space_group": "Cmce", "share_of_atoms": 0.619, "formation_energy_eV_per_atom": -1.414, "structure_is_from": "the Materials Project"}, {"formula": "Li3AsO4", "space_group": "Pmn2_1", "share_of_atoms": 0.381, "formation_energy_eV_per_atom": -2.161, "structure_is_from": "the Materials Project"}], "energy_above_that_mixture_meV_per_atom": 5}, "structure": {"cell": {"a": 10.294, "b": 5.909, "c": 4.861}, "sites": [["Li", "4a", 0, 0, 0], ["Ni", "4c", 0.2283, 0.25, 0.4926], ["As", "4c", 0.4065, 0.25, 0.9336], ["O", "4c", 0.0574, 0.25, 0.7058], ["O", "4c", 0.4043, 0.25, 0.2781], ["O", "8d", 0.1691, 0.5284, 0.273]], "relaxed_in": "r²SCAN+U (U = 2.4 eV on Ni)", "before_relaxation": {"source": "a calculated one from the Materials Project", "space_group": "Pnma", "cell": {"a": 10.447, "b": 5.984, "c": 4.93}, "sites": [["Li", "4a", 0, 0, 0], ["Ni", "4c", 0.228, 0.25, 0.4937], ["As", "4c", 0.4062, 0.25, 0.9356], ["O", "4c", 0.0575, 0.25, 0.7049], ["O", "4c", 0.4036, 0.25, 0.2819], ["O", "8d", 0.1699, 0.5279, 0.2728]]}}, "notes_on_the_results": {"notes": ["Through its 6 O, Li shares edges with 2 Li, 2 Ni and 2 As, and corners with 4 Ni and 2 As. Through its 6 O, Ni shares edges with 2 Li and 1 As, and corners with 4 Li, 4 Ni (Ni–O–Ni 132°) and 4 As. Through its 4 O, As shares edges with 2 Li and 1 Ni, and corners with 2 Li and 4 Ni.", "Another structure of this formula, one from the Materials Project in space group Imma, lies 3 meV per atom below the crystal, which counts as a tie, and its volume is about 9% smaller.", "The relaxed crystal is itself among the listed phases, one from the Materials Project, and the Materials Project or the COD lists a sample in its space group.", "Occupations of the d shells' natural orbitals, out of 1 for each spin, with U = 2.4 eV on Ni: Ni, majority 1.00 × 4, 0.99 and minority 1.00 × 3, 0.13, 0.12.", "The band gap is indirect, from a point near k = (0, 0.12, 0) to Γ. At their nearest, the two edges' k-points lie 0.12 Å⁻¹ apart. The least direct gap lies at Γ. Here k is in the reciprocal axes of the conventional cell."]}, "run_times": {"relaxation_and_ground_state": ["The learned potential PET-OMat, first guess at the structure, which DFT may not use (28 atoms): 9 s on 4 vCPUs (AMD EPYC).", "r²SCAN+U single point, 6 runs (28 atoms): from 11 s (36 k-points, light settings) to 27 s (36 k-points, spin-polarised, light settings) on 4 vCPUs (AMD EPYC), summing to 2.1 min.", "r²SCAN+U single point, 12 runs (spin-polarised): from 9 s (28 atoms, 36 k-points, light settings) to 34 s (28 atoms, 140 k-points) on 16 vCPUs (AMD EPYC), summing to 3.3 min.", "r²SCAN+U relaxation (28 atoms, 36 k-points, spin-polarised, 6 steps): 18 s on 16 vCPUs (AMD EPYC).", "r²SCAN+U single point with band energies, 3 runs (28 atoms, 140 k-points, spin-polarised): from 36 s (bands at 7 k-points) to 69 s (bands at 72 k-points) on 16 vCPUs (AMD EPYC), summing to 2.5 min.", "Together these used 1.8 vCPU-hours."]}}